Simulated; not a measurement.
{"formula": "PdS2", "space_group": "Pbca", "property": "each d shell's own U and V, and the gap and moments with them", "method": {"name": "linear response for U and V, starting from the crystal as relaxed in r²SCAN+rVV10", "program": "dft", "settings": {"element": "Pd"}, "run_in": "PBEsol+U+V", "as_run": ["The DFT code calculated U and V by linear response in PBEsol, without spin and with no atom moved, and repeated that until they were self-consistent."], "by_quantity": ["band gap: PBEsol with its own U and V"], "in_general": "U, the repulsion within a d shell, and V, that with the ligands' p shells, come from their occupations' response to shifted levels, self-consistently in PBEsol, on the ground state's structure and magnetic order. A U belongs to its functional and orbitals, here the 2+ ions'. Gaps missed measured ones by 0.7 eV on average. A 3d oxide's valence top can be falsely O p, as in LiCoO₂. The DFT code calculates the states, their responses and each U and V. Our own scripts take means, gaps and orbitals' shares from its outputs, and the middle of any V that it gives only as a range.", "caveats": ["U and V are calculated, but the orbitals on which they act were chosen here partly for giving gaps nearer to some measured ones, perhaps including this crystal's."]}, "notes": ["The DFT code calculated U and V by linear response in PBEsol, without spin and with no atom moved, and repeated that until they were self-consistent."], "structure": {"cell": {"a": 5.479, "b": 5.562, "c": 7.512}, "sites": [["Pd", "4a", 0, 0, 0], ["S", "8c", 0.1049, 0.1104, 0.4175]], "relaxed_in": "r²SCAN+rVV10", "starting_structure": "a measured one from the Crystallography Open Database"}, "values": {"mean_U_by_linear_response_in_eV": 7.76, "mean_V_to_the_ligands_by_linear_response_in_eV": 0.58, "band_gap_by_PBEsol+U+V_in_eV": 0.65, "largest_moment_of_an_atom_by_PBEsol+U+V_in_μB": 0, "d_share_of_the_valence-band_top_by_PBEsol+U+V_in_%": 20}, "notes_on_the_results": {"notes": ["U: Pd 7.76 eV. V: Pd–S 0.58 eV at 2.33 Å.", "Raising the d levels of one Pd atom drives electrons out of its shell at 0.187 per eV with the potential held, and at 0.0786 once the other electrons have responded. U is roughly the difference of those two rates' reciprocals.", "Occupations of the natural d orbitals, out of 1: Pd, 8.96 electrons, 0.97 × 4, 0.62 of each spin.", "Band gap: U and V give 0.65 eV, the same U alone gives 0.48 eV, and plain PBEsol gives none.", "Within 0.3 eV of the k-mesh's band edges, the valence band is 72% S p and 20% Pd d, and the conduction band 48% Pd d and 42% S p. Here d is counted on the 2+ ions' orbitals."]}, "run_times": {"this_calculation": ["PBEsol+U+V self-consistent Hubbard parameters by DFPT with ground states and bands (12 atoms, 8 k-points, 8-point q-mesh): 66 s on 16 vCPUs (AMD EPYC)."]}}